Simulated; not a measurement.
{"formula": "LiClO4·3H2O", "space_group": "P6_3mc", "property": "Bader charges", "method": {"name": "r²SCAN+rVV10, with Bader's analysis of the density", "program": "our DFT code", "known_error": "In our tests on over 100 crystals, our DFT code's and VASP's mean charges of an element differed by 0.01 e in the median, and by about 0.3 e at most, in perchlorates, where our DFT code's match a calculation with all the electrons."}, "notes": ["Sites are numbered by element in the order of the structure's list, and are given only where an element's atoms differ by 0.05 e or more.", "A Bader charge is not an oxidation state: in a salt it's usually smaller, and in an alloy it also counts how the atoms share the space.", "Our own script averages the atoms' charges, and gives any maximum of the density on a bond between two like atoms of a non-metal or metalloid to those atoms.", "The remaining notes are on the crystal's structure and ground state.", "The gap in r²SCAN+rVV10 is typically 20 to 30% too narrow, by our tests."], "values": {"mean_charges_e": {"Li": 0.91, "H": 0.62, "Cl": 3.32, "O": -1.14}, "charges_of_unlike_sites_e": {"O1": -1.05, "O2": -1.26, "O3": -1.05}, "mean_basin_volumes_Å3": {"Li": 2.9, "H": 2.0, "Cl": 5.5, "O": 15.7}}, "structure": {"cell": {"a": 7.566, "c": 5.254}, "sites": [["Li", "2a", 0, 0, 0], ["H", "12d", 0.0653, 0.3345, 0.2561], ["Cl", "2b", "1/3", "2/3", 0.7268], ["O", "2b", "1/3", "2/3", 0.4525], ["O", "6c", 0.1227, 0.8773, 0.2499], ["O", "6c", 0.4375, 0.5625, 0.8218]], "relaxed_in": "r²SCAN+rVV10", "starting_structure": "a measured one from the Crystallography Open Database"}, "ground_state": {"method": "r²SCAN+rVV10", "program": "our DFT code", "energy_above_hull_meV_per_atom": 10, "magnetic_order": "none"}, "notes_on_the_results": {"notes": ["The remaining notes are on the crystal's structure and ground state.", "Its volume ends 7% smaller than in the measured structure from which it began. The calculation leaves out thermal and zero-point expansion."]}, "run_times": {"this_property": ["Our DFT code, r²SCAN+rVV10 single point with Bader charges (30 atoms, 175 k-points): 10 s on 16 vCPUs (AMD EPYC)."]}}